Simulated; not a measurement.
{"formula": "Mg3Cu4Ge4", "space_group": "Immm", "property": "plasma frequency and Fermi velocity", "method": {"name": "r²SCAN", "program": "The DFT code and BoltzTraP2 26.3.1", "known_error": "In our tests on 28 metals, its plasma frequencies missed the measured ones by 13% in the median and were mostly too high, most of all in the magnets Fe and FeSn, at 1.7 and 2.6 times the measured."}, "notes": ["BoltzTraP2 interpolated the bands from 1483 irreducible k-points. The sums over the Fermi surface are at 300 K, without spin–orbit coupling. The plasma frequency is Drude's, unscreened. All electrons are taken to have one mean free path λ, which isn't calculated. Correlations that make electrons heavier are left out."], "structure": {"cell": {"a": 4.016, "b": 6.726, "c": 12.995}, "sites": [["Mg", "2a", 0, 0, 0], ["Mg", "4j", 0.5, 0, 0.3755], ["Cu", "8l", 0, 0.3082, 0.3237], ["Ge", "4h", 0, 0.1891, 0.5], ["Ge", "4i", 0, 0, 0.2218]], "relaxed_in": "r²SCAN", "starting_structure": "a calculated one from the Alexandria database"}, "values": {"plasma_frequency_eV": 5.01, "rms_fermi_velocity_1e5_m_per_s": 7.36, "resistivity_times_mean_free_path_1e-16_ohm_m2": 15.1, "lowest_plasma_frequency_eV": 4.06, "highest_plasma_frequency_eV": 6.18, "resistivity_times_mean_free_path_along_best_axis_1e-16_ohm_m2": 10.7, "resistivity_times_mean_free_path_along_worst_axis_1e-16_ohm_m2": 20.6}, "ground_state": {"method": "r²SCAN", "program": "dft", "energy_above_hull_meV_per_atom": 58, "magnetic_order": "none"}, "notes_on_the_results": {"notes": ["The plasma frequency is 6.18 eV along a, 4.56 along c and 4.06 along b, with a root mean square of 5.01. On their own k-mesh, these sums have 0.28 states per eV and atom at the Fermi level.", "The resistivity times λ is 10.7 × 10⁻¹⁶ Ω m² along a, 17.5 along c and 20.6 along b, with a harmonic mean of 15.1."]}, "run_times": {"this_property": ["r²SCAN single point with band energies, 8 runs (11 atoms, 240 k-points): from 10 s (bands at 77 k-points) to 22 s (bands at 320 k-points) on 16 vCPUs (AMD EPYC), summing to 2.3 min.", "BoltzTraP2, band interpolation and Boltzmann transport, 4 runs (11 atoms, 6 bands): from 8 s (77 irreducible k-points) to 28 s (1,483 irreducible k-points) on 4 vCPUs (AMD EPYC), summing to 61 s.", "Together these used 41 vCPU-minutes."]}}